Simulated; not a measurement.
{"formula": "Cd2ZnTe3", "space_group": "Cc", "property": "point defect", "of": {"defect": "Te on Zn's site"}, "method": {"name": "r²SCAN+rVV10 supercell at one k-point, searched from several starting structures in PBEsol, corrected for its size, and set against HSE06's band edges", "program": "VASP 6.6.1, with our DFT code for the band edges and the permittivity, and pydefect 0.10.1 for the correction", "known_error": "This sort of defect wasn't checked systematically, but donors' levels deeper than 0.1 eV were 0.4 eV from measured ones on average, and anion vacancies' 0.6 eV; formation energies were 0.5 eV off for Schottky and Frenkel pairs, nearly all in halides, and a like calculation of neutral oxygen vacancies was 0.8 eV off."}, "notes": ["Charges from +4 to −2 were calculated, in a supercell of 48 atoms whose images lie 11.9 Å apart. There, at one mean-value k-point, away from Γ, VASP relaxed 28 defect structures with PBEsol, and then, with r²SCAN+rVV10, the best at each charge that the defect held. A relaxation stops, often at its first step in the second functional, once it is predicted to gain under 4 meV more in the first or 8 meV in the second, and that gain is counted. One that runs out of steps may have up to 50 meV left. The size correction (after Kumagai and Oba) uses a static permittivity of 10.5 to 10.6 by axis.", "The remaining notes are on the crystal's structure and ground state.", "The gap in r²SCAN+rVV10 is typically 20 to 30% too narrow, by our tests.", "With spin–orbit coupling a gap in r²SCAN+rVV10 is usually too narrow, so it needn't be nearer the real one than the gap without."], "caution": "Some of these results are doubtful; see the notes after them.", "values": {"host_band_gap_eV": 1.76, "stable_charges": [2, 1, 0, -1, -2], "transition_levels": [{"charges": "+2/+1", "above_valence_band_eV": 0.13, "below_conduction_band_eV": 1.64}, {"charges": "+1/0", "above_valence_band_eV": 0.56, "below_conduction_band_eV": 1.21}, {"charges": "0/-1", "above_valence_band_eV": 1.31, "below_conduction_band_eV": 0.46}, {"charges": "-1/-2", "above_valence_band_eV": 1.39, "below_conduction_band_eV": 0.38}], "formation_energy_with_fermi_level_at_valence_band_top_eV": {"+2": 1.05, "+1": 1.17, "0": 1.73, "-1": 3.04, "-2": 4.42}, "formation_energy_with_fermi_level_in_mid_gap_eV": 1.73, "growth_for_these_energies": {"favours_the_defect": "most", "chemical_potentials_from_elements_at_0_K_eV": {"Te": 0.0, "Zn": -1.07}, "in_equilibrium_with": ["elemental Te", "solid ZnTe from the Materials Project"]}, "opposite_growth": {"chemical_potentials_from_elements_at_0_K_eV": {"Te": -1.03, "Zn": -0.04}, "in_equilibrium_with": ["elemental Cd", "solid CdTe from the Materials Project", "solid ZnTe from the Materials Project"], "adds_to_formation_energy_eV": 2.07}, "unpaired_electrons": {"+2": 0, "+1": 1, "0": 0, "-1": 1, "-2": 0}, "capture_of_a_carrier": {"charge_before": 1, "captures": "electron", "zero_phonon_line_eV": 1.21, "relaxation_energy_eV": 0.35, "mean_phonon_energy_meV": 14, "huang_rhys_factor": null, "classical_barrier_to_nonradiative_capture_eV": 0.51, "emission_peak_if_radiative_eV": 0.85, "emission_width_at_300_K_eV": 0.32}}, "structure": {"cell": {"a": 7.791, "b": 13.542, "c": 7.771, "beta": 109.16}, "sites": [["Cd", "4a", 0, 0.0845, 0], ["Cd", "4a", 0.0022, 0.2542, 0.4994], ["Zn", "4a", 0.0006, 0.4203, 0.9987], ["Te", "4a", 0.1166, 0.4253, 0.3602], ["Te", "4a", 0.1208, 0.2601, 0.8823], ["Te", "4a", 0.1423, 0.0843, 0.3832]], "relaxed_in": "r²SCAN+rVV10", "starting_structure": "a calculated one from the Alexandria database"}, "ground_state": {"method": "r²SCAN+rVV10", "program": "our DFT code", "energy_above_hull_meV_per_atom": 4, "magnetic_order": "none"}, "notes_on_the_results": {"notes": ["Aligned by the mean electrostatic potential, HSE06's valence-band top lies 0.23 eV below r²SCAN+rVV10's, and its conduction-band bottom 0.20 eV above r²SCAN+rVV10's, whose gap is 1.33 eV with the supercell's settings. These values leave out spin–orbit coupling, which narrows the ground state's gap by 0.26 eV. Unless it is said below, a deep level stays put while those edges move, so its depth changes by that edge's shift.", "At a charge of +2, it has 4 Te at 2.91 to 3.00 Å, where Zn had 4 Te at 2.64 Å. At a charge of +1, with one unpaired electron and 82% of the atoms' spin on two Te, it has 4 Te at 2.90 to 3.32 Å, where Zn had 4 Te at 2.64 Å, and lies 0.8 Å off the site. At a charge of 0, it has 3 Te at 2.91 to 2.96 Å, where Zn had 4 Te at 2.64 Å (of which 1 Te is now 3.68 Å away), and lies 1.1 Å off the site. At a charge of −1, with one unpaired electron and 60% of the atoms' spin on one Te, it has 3 Te at 2.90 to 3.32 Å and 1 Cd at 3.24 Å, where Zn had 4 Te at 2.64 Å (of which 1 Te is now 3.72 Å away), and lies 1.5 Å off the site, and one Te atom has moved 1.0 Å away from the defect's site. At a charge of −2, it has 1 Zn at 2.68 Å, 2 Te at 2.81 to 3.24 Å and 1 Cd at 2.90 Å, where Zn had 4 Te at 2.64 Å (of which 2 Te are now 3.77 to 3.84 Å away), and lies 2.0 Å off the site, and one Te atom has moved 1.7 Å away from the defect's site.", "These energies put the crystal 4 meV per atom above its competing phases of other formulas, which is within the functional's error, so it is taken as level with them, which narrows the chemical potentials' range or fixes them.", "At a charge of +1 the defect can capture an electron from the conduction-band bottom, which frees 1.21 eV. The atoms then move, by 19.2 amu^½ Å in mass-weighted distance, and give 0.35 eV to phonons, so the emission peaks at 0.85 eV. Of that relaxation, 0.06 eV is the correction for the cell's size, mostly for the ions' polarisation beyond it. The motion and its forces are only those within the cell. By the forces that set off that motion, the phonons' mean energy is 14 meV, and so the Huang–Rhys factor is 26. That makes the band 0.16 eV wide at half its height in the cold, and 0.32 eV at 300 K. The two states' parabolas cross 0.51 eV up, which is the classical barrier to capture without light. Any error in HSE06's gap passes into these energies. Stiff modes rule the phonons' mean energy, and far softer ones the atoms' motion, so that Huang–Rhys factor can't be trusted. In our tests in GaN, this method's emission peaks were 0.15 to 0.9 eV too low.", "That near the valence-band top, and at so high a charge, (+2/+1) may not lie in the gap at all, given the error of the correction for the cell's size.", "The level (+2/+1) lies inside r²SCAN's own valence band, and would leave the gap if it moved with that edge to HSE06's. The charge −1 is stable by only 0.04 eV, which is within this method's error, so it may not be stable at all. At a charge of −2 it has moved so far that it is really an interstitial beside a vacancy. Only the nearest neighbours are listed, so longer bonds may be left out."]}, "run_times": {"this_property": ["Our DFT code, r²SCAN single point, 2 runs (12 atoms): 16 s (3×3×3 k-mesh) and 49 s (108 k-points) on 4 vCPUs (AMD EPYC).", "Our DFT code, r²SCAN single point with band energies (12 atoms, 3×3×3 k-mesh, bands at 80 k-points): 20 s on 16 vCPUs (AMD EPYC).", "Our DFT code, r²SCAN single point with band energies, 2 runs (12 atoms): 19 s (3×3×3 k-mesh, bands at 5 k-points) and 30 s (60 k-points, bands at 4 k-points) on 4 vCPUs.", "Our DFT code, HSE06 single point (12 atoms, 36 k-points): 2.8 min on 16 vCPUs (AMD EPYC).", "Our DFT code, r²SCAN DFPT Γ-point phonons, permittivity and Born charges with their ground state (12 atoms, 4×4×4 k-mesh, 6×6×6 k-mesh for the density and further k-points of its own for the field's response): 3.5 min on 16 vCPUs (AMD EPYC).", "pydefect, finite-size charge corrections, 27 runs: 2 to 5 s each on 4 vCPUs, summing to 70 s.", "Its runs, timed or not, include those on the perfect crystal, and any on an element, but not those behind its hull of competing phases."]}}